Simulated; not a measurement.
{"formula": "MnSnBr4", "space_group": "C2/m", "property": "one free layer's structure and bands, and the energy to peel it off the crystal", "method": {"name": "r²SCAN+U+rVV10 (U = 1.7 eV on Mn), with HSE06 for the gap that is marked so", "program": "dft", "known_error": "Layers with moments or a Hubbard U are all but untested against measurement, and in our tests of r²SCAN+rVV10 on others its exfoliation energies lay within the wide scatter of measurements for three crystals and 35% under the one measurement for a fourth, the gaps of 11 monolayers were on average a fifth narrower than tunnelling spectra give on a substrate (which itself narrows them), and the ionisation energies of three dichalcogenides were within 0.15 eV of the usual values on a substrate, so that with the narrow gaps their affinities came out 0.4 to 0.6 eV too large, while wide-gap BN's ionisation energy was 1.5 eV too small. Those tests were all without HSE06."}, "notes": ["The gap is called direct or indirect in the zone of the layer's magnetic cell.", "The layer's gap and levels depend on the Hubbard U, and on the program: in our tests on three such layers, two programs' gaps differed by 0.03 to 0.5 eV.", "The layer's other figures leave out spin–orbit coupling.", "The free layer keeps the order of spins that it has within the crystal, and no other was tried.", "The shortest contact between the crystal's layers is Br–Br.", "The layer was relaxed with about 14 Å of vacuum between its images, keeping its symmetry, and wasn't tested for distortions or unstable vibrations. Its cell is converged to about 0.3% by its stress, with any steps made between relaxations in fixed cells.", "The space group and the ground state are the bulk crystal's, as are the sizes of the errors in the later notes, though their warnings about the method hold for the layer too.", "The remaining notes are on the crystal's structure and ground state.", "In our tests on five chlorides and bromides, the gap in r²SCAN with a U was up to 1.5 eV too narrow.", "r²SCAN+U+rVV10 can choose the wrong magnetic order, or give one to a crystal that really has none."], "caution": "Some of these results are doubtful; see the notes after them.", "structure": {"free_layer": {"layer_group_in_its_standard_setting": "p2/m11", "cell": {"a": 4.016, "b": 14.488, "gamma": 90.0}, "columns": ["element", "x", "y", "height_Å", "moment_within_its_sphere_μB"], "atoms": [["Mn", 0.0, 0.0, 0.0, -4.58], ["Mn", 0.0, 0.5, 0.0, 4.58], ["Sn", 0.5, 0.25, 0.0, 0.0], ["Sn", 0.5, 0.75, 0.0, 0.0], ["Br", 0.0, 0.149, -1.627, -0.02], ["Br", 0.0, 0.649, -1.627, 0.02], ["Br", 0.5, 0.4265, -1.52, 0.04], ["Br", 0.5, 0.9265, -1.52, -0.04], ["Br", 0.5, 0.0735, 1.52, -0.04], ["Br", 0.5, 0.5735, 1.52, 0.04], ["Br", 0.0, 0.351, 1.627, 0.02], ["Br", 0.0, 0.851, 1.627, -0.02]], "relaxed_in": "r²SCAN+U+rVV10 (U = 1.7 eV on Mn)"}, "bulk_crystal": {"cell": {"a": 14.281, "b": 4.029, "c": 7.253, "beta": 118.82}, "sites": [["Mn", "2a", 0, 0, 0], ["Sn", "2d", 0, 0.5, 0.5], ["Br", "4i", 0.1278, 0, 0.8237], ["Br", "4i", 0.3777, 0, 0.7368]], "relaxed_in": "r²SCAN+U+rVV10 (U = 1.7 eV on Mn)", "starting_structure": "a calculated one from the Alexandria database"}}, "values": {"exfoliation_energy_meV_per_Å2": 11.4, "exfoliation_energy_meV_per_atom": 56, "exfoliation_energy_from_a_better_stacking_meV_per_Å2": 11.9, "layer_band_gap_eV": 2.83, "layer_gap_is_direct": true, "layer_valence_top_at": "Γ", "layer_conduction_bottom_at": "Γ", "layer_band_gap_hse06_eV": 3.27, "layer_band_gap_with_spin_orbit_eV": 2.77, "layer_ionisation_energy_eV": 6.3, "layer_electron_affinity_eV": 3.47, "layer_magnetic_order": "antiferromagnetic", "layer_thickness_between_outermost_nuclei_Å": 3.25, "layer_strain_when_freed_percent": {"least": -0.3, "greatest": -0.1}, "layer_spacing_in_the_crystal_Å": 6.26, "shortest_contact_between_layers_Å": 3.76}, "ground_state": {"method": "r²SCAN+U+rVV10", "program": "dft", "energy_above_hull_meV_per_atom": 43, "magnetic_order": "antiferromagnetic"}, "notes_on_the_results": {"notes": ["By an estimate from runs of rigid layers, the crystal would gain 0.5 meV/Å² by sliding its layers to another stacking.", "Where the edges lie is less sure than the gap, since other valleys may come close.", "In HSE06, by the DFT code, at the same positions and without spin–orbit coupling, the layer's gap is 3.27 eV. The crystal's gap in HSE06 is 3.04 eV.", "In the DFT code's r²SCAN+U+rVV10, the layer's gap is 2.77 eV with spin–orbit coupling and 2.83 eV without. The run with the coupling was started with the spins along the layer's normal.", "The cell given is the layer's magnetic one, with 2 times the area of its chemical cell."]}, "run_times": {"this_property": ["r²SCAN+U+rVV10 single point, 8 runs (12 atoms, 60 k-points, spin-polarised): 6 to 16 s each on 16 vCPUs, summing to 91 s.", "r²SCAN+U+rVV10 single point, 2 runs (12 atoms, 12 k-points, spin-polarised, cell with vacuum): 42 to 82 s each on 4 vCPUs (Intel Xeon).", "r²SCAN+U+rVV10 relaxation in a fixed cell, 4 runs (12 atoms, 12 k-points, spin-polarised, cell with vacuum, 4 steps): 15 to 21 s each on 16 vCPUs (Intel Xeon), summing to 73 s.", "r²SCAN+U+rVV10 single point with band energies, 5 runs (12 atoms, spin-polarised, cell with vacuum): from 18 s (12 k-points, bands at 12 k-points) to 54 s (12 k-points, bands at 42 k-points) on 16 vCPUs (Intel Xeon), summing to 2.8 min.", "HSE06 single point with band energies (12 atoms, 6 k-points, bands at 4 k-points, spin-polarised, cell with vacuum): 32 s on 32 vCPUs (Intel Xeon).", "HSE06 single point with band energies (12 atoms, 30 k-points, bands at 1 k-point, spin-polarised): 31 s on 16 vCPUs (Intel Xeon).", "PBEsol+U single point, 2 runs (12 atoms, spin-polarised): 9 s (12 k-points) and 17 s (4 k-points, cell with vacuum) on 4 vCPUs (Intel Xeon).", "HSE06 single point (12 atoms, 6 k-points, spin-polarised, cell with vacuum): 19 s on 32 vCPUs (Intel Xeon).", "HSE06 single point (12 atoms, 30 k-points, spin-polarised): 25 s on 16 vCPUs (Intel Xeon).", "r²SCAN+U+rVV10+SOC single point with band energies (12 atoms, 8 k-points, bands at 14 k-points, cell with vacuum): 45 s on 16 vCPUs (Intel Xeon).", "Together these used 2.5 vCPU-hours."]}}